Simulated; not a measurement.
{"formula": "TiVPd", "space_group": "P4/nmm", "property": "relaxed structure and formation energy", "method": {"name": "r²SCAN", "program": "dft", "known_error": "On magnetic metals in our tests, it missed measured formation enthalpies by 0.08 eV per atom and volumes by 2% on average. Its competing phases and elements may have used any of our builds. Put on one zero, their energies agreed within 0.13 meV per atom in nine of ten, but about one magnetic run in fifty ended in another state."}, "notes": ["A learned potential took the relaxation's first steps, and DFT finished it. No distortion of lower symmetry was looked for, except any that an order of spins or orbitals brings, so the crystal may be unstable against one.", "The hull is built from a list of measured and predicted phases of these elements, in the same method. Most of those were relaxed by a learned potential and then loosely by DFT, which in a few left the potential's cell as it was.", "In our tests the cohesive energies of 22 transition metals missed by 0.4 eV per atom on average, and a compound carries its elements' errors in proportion.", "The states at the Fermi level are averaged over about 0.1 eV.", "The formation energy is relative to ω-Ti (lower in r²SCAN than its usual form), bcc V and fcc Pd (ferromagnetic in r²SCAN, unlike the real metal; the moments lower that metal by about 10 meV per Pd atom).", "Our list of phases has no other structure of this formula, so none was compared."], "caution": "Some of these results are doubtful; see the notes after them.", "values": {"formation_energy_eV_per_atom": -0.366, "energy_above_hull_meV_per_atom": 12, "cohesive_energy_eV_per_atom": 4.85, "band_gap_eV": 0.0, "states_at_fermi_level_per_eV_per_atom": 0.84, "unenhanced_sommerfeld_coefficient_mJ_per_K2_per_mol_of_atoms": 1.98, "density_g_per_cm3": 7.58, "volume_Å3_per_atom": 14.98, "magnetic_order": "antiferromagnetic", "kind_of_order_is_decided_in_this_method": true, "net_moment_μB_per_formula_unit": 0.0, "dimensions_of_bonding": 3, "is_polar": false, "nearest_neighbours_Å": {"V–V": 2.55, "Ti–Pd": 2.6}, "neighbours": {"Ti": "5 Pd (4 at 2.60 and 1 at 3.08 Å), 5 V (4 at 2.79 and 1 at 2.85 Å) and 4 Ti at 3.18 Å", "V": "8 V (4 at 2.55 and 4 at 3.18 Å), 5 Ti (4 at 2.79 and 1 at 2.85 Å) and 1 Pd at 2.96 Å", "Pd": "5 Ti (4 at 2.60 and 1 at 3.08 Å), 4 Pd at 2.86 Å and 1 V at 2.96 Å"}, "lowest_mixture_of_other_formulas": [{"formula": "Ti2V2Pd", "space_group": "I4/mmm", "share_of_atoms": 0.498, "formation_energy_eV_per_atom": -0.288, "structure_is_by_analogy": true}, {"formula": "Ti3Pd5", "space_group": "P4/mmm", "share_of_atoms": 0.357, "formation_energy_eV_per_atom": -0.63, "structure_is_from": "the Materials Project"}, {"formula": "V13Pd", "space_group": "P-1", "share_of_atoms": 0.144, "formation_energy_eV_per_atom": -0.068, "structure_is_from": "our own calculations"}], "energy_above_that_mixture_meV_per_atom": 12}, "structure": {"origin_choice": 2, "cell": {"a": 3.18, "c": 8.889}, "sites": [["Ti", "2c", 0.25, 0.25, 0.247], ["V", "2c", 0.25, 0.25, 0.5677], ["Pd", "2c", 0.25, 0.25, 0.9003]], "relaxed_in": "r²SCAN", "before_relaxation": {"source": "a calculated one from the Alexandria database", "space_group": "P4/nmm", "origin_choice": 2, "cell": {"a": 3.176, "c": 9.003}, "sites": [["Ti", "2c", 0.25, 0.25, 0.2495], ["V", "2c", 0.25, 0.25, 0.567], ["Pd", "2c", 0.25, 0.25, 0.8995]]}}, "notes_on_the_results": {"notes": ["Only some starts reach its moments, and DFT often gives such a metal moments that the real one lacks, so this one's may not be real."]}, "run_times": {"relaxation_and_ground_state": ["The learned potential PET-OMat, first guess at the structure, which DFT may not use (6 atoms): 8 s on 4 vCPUs (AMD EPYC).", "r²SCAN single point, 18 runs: from 8 s (6 atoms, 486 k-points, light settings) to 40 s (12 atoms, 288 k-points, spin-polarised, light settings) on 4 vCPUs (AMD EPYC), summing to 5.5 min.", "r²SCAN single point, 3 runs (12 atoms, spin-polarised): from 12 s to 23 s (both of those: 288 k-points, light settings) on 16 vCPUs (AMD EPYC), summing to 50 s.", "r²SCAN relaxation, 2 runs (6 atoms, 6 steps): 18 s (432 k-points) and 19 s (392 k-points) on 4 vCPUs (AMD EPYC).", "r²SCAN relaxation, 3 runs: from 8 s (6 atoms, 972 k-points, 5 steps) to 20 s (12 atoms, 216 k-points, spin-polarised, 7 steps) on 16 vCPUs (AMD EPYC), summing to 41 s.", "r²SCAN single point with band energies (12 atoms, 486 k-points, bands at 212 k-points, spin-polarised): 35 s on 16 vCPUs (AMD EPYC).", "Together these used 58 vCPU-minutes."]}}